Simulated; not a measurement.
{"material": "amorphous Ge₃₀Te₂₆S₂₄Se₂₀", "nominal_atomic_percent": {"Ge": 30.0, "S": 24.0, "Se": 20.0, "Te": 26.0}, "how_its_cells_were_made": "A learned potential (a NEP) cooled 6 melts of about 100 atoms (starting temperature 1200 K) at 0.7 K/ps, under 0.3 GPa, and another, PET-MAD, annealed them. VASP, in r²SCAN+rVV10 without spin, then relaxed each glass's atoms and volume at 0 K. The melts were cooled under a load, which was chosen to bring six trial glasses near their measured densities. So fast a quench leaves more disorder than a real glass has, and the composition may really crystallise or unmix.", "cell": "Number 2 of 6. One cell's values scatter about the glass's.", "atoms_in_the_cell": {"Ge": 30, "S": 24, "Se": 20, "Te": 26}, "structure": {"method": "A learned potential's quench, last relaxed in r²SCAN+rVV10 by our DFT code.", "cubic_cell_side_angstrom": 14.598, "positions_angstrom": {"Ge": [[0.72, 3.58, 12.04], [9.79, 2.35, 9.94], [5.83, 9.25, 11.85], [7.19, 11.81, 13.84], [7.89, 7.42, 3.36], [12.79, 2.81, 10.5], [1.9, 7.04, 2.88], [11.02, 1.96, 2.72], [12.03, 9.92, 8.68], [0.37, 11.95, 0.68], [6.34, 8.82, 5.88], [9.12, 9.15, 13.02], [6.97, 1.1, 8.69], [1.15, 12.75, 6.28], [3.87, 0.27, 7.42], [14.06, 8.93, 2.5], [8.84, 12.23, 4.62], [8.81, 8.64, 9.53], [3.9, 4.2, 6.19], [11.57, 5.32, 12.46], [3.6, 5.73, 11.83], [3.39, 3.0, 14.48], [2.12, 3.58, 3.1], [8.95, 14.05, 1.27], [8.16, 3.93, 2.68], [5.46, 1.54, 2.77], [12.32, 12.71, 7.36], [9.6, 10.74, 1.57], [5.46, 4.16, 9.3], [13.77, 2.27, 4.02]], "S": [[7.94, 13.82, 3.24], [10.12, 10.61, 3.74], [13.25, 10.82, 1.64], [6.74, 2.87, 1.34], [5.93, 4.24, 7.1], [3.18, 13.51, 5.77], [1.06, 5.26, 4.1], [10.21, 8.23, 11.3], [7.29, 5.34, 4.16], [3.37, 4.75, 9.82], [6.89, 9.77, 9.95], [6.04, 0.43, 6.78], [1.27, 1.6, 3.59], [1.87, 4.22, 0.99], [4.06, 6.93, 2.3], [12.05, 12.18, 9.49], [9.71, 10.07, 8.16], [8.91, 11.3, 12.51], [0.24, 3.27, 9.86], [3.89, 1.21, 1.05], [5.42, 2.04, 9.99], [12.76, 10.72, 6.49], [8.58, 2.57, 8.07], [10.53, 12.59, 0.79]], "Se": [[10.12, 1.4, 0.62], [0.18, 12.28, 4.16], [9.25, 2.46, 4.21], [8.55, 8.08, 5.7], [1.28, 5.8, 12.54], [7.13, 5.36, 10.47], [14.16, 14.3, 7.18], [2.33, 1.98, 12.58], [0.51, 7.43, 0.98], [11.09, 4.51, 10.06], [7.26, 10.65, 1.31], [13.53, 3.11, 6.28], [7.11, 14.11, 14.33], [10.58, 8.95, 0.29], [5.13, 11.32, 12.83], [11.73, 0.95, 9.62], [13.08, 3.02, 12.91], [7.08, 7.95, 13.35], [12.48, 0.31, 3.59], [4.39, 3.82, 3.8]], "Te": [[10.04, 13.74, 6.43], [3.5, 8.28, 11.35], [12.53, 7.25, 6.02], [2.15, 12.47, 2.52], [3.41, 13.81, 9.77], [9.66, 5.49, 1.2], [1.47, 10.54, 13.44], [5.08, 8.83, 3.49], [8.57, 1.35, 12.0], [13.78, 14.13, 14.43], [9.18, 4.53, 13.25], [14.22, 11.29, 11.51], [2.92, 6.66, 6.36], [0.27, 13.91, 11.92], [11.87, 7.78, 3.4], [2.39, 2.42, 7.25], [1.24, 10.67, 7.84], [6.44, 11.42, 5.53], [3.74, 11.25, 8.85], [12.65, 3.93, 2.37], [8.29, 6.39, 8.32], [8.18, 13.92, 10.14], [5.23, 4.63, 13.56], [1.27, 9.08, 4.34], [11.57, 4.72, 6.14], [4.83, 7.9, 7.86]]}}, "density": {"method": "The volume that VASP's r²SCAN+rVV10 gave after the learned potential's quench.", "known_error": "It was about 4% under the measured density in 32 chalcogenide glasses and films.", "g_per_cm3": 4.19}, "thermal_conductivity": {"method": "Calculated by the harmonic theory of Allen and Feldman, in r²SCAN+rVV10 without spin, by our plane-wave PAW DFT code. That relaxed the cell's atoms again at its volume, to 0.003 eV/Å, and found its force constants by perturbation theory, at 300 eV and Γ. They were interpolated to 4×4×4 wavevectors, with the long-ranged forces of the Born charges. A mode's diffusivity sums its couplings to the others by the heat flux, and we gave that sum's delta function a Gaussian's standard deviation of 0.44 meV, which is four spacings of the lower half of the modes. The modes have Bose–Einstein statistics, and the structure is frozen at every temperature. Anharmonicity, the long free paths of sound waves, any electrons' heat and a film's interfaces are left out.", "known_error": "It usually reads low, and it failed its check on changes. For about 35 chalcogenide glasses and films at room temperature, it gave a median of about 0.75 of the measured value, and 0.6 to 1.15 for eight in ten. Most bulk selenides read about 0.7, as did Ge₂Sb₂Te₅, the best-measured film, while one laboratory's films and two Te-rich glasses mostly read high. It followed the changes among bulk Ge–Ga–Se glasses, but among like tellurides it did worse than assuming none. Other temperatures are unchecked, and many such glasses soften or crystallise below 600 K.", "at_300_k_w_per_m_k": 0.132, "along_x_y_and_z_at_300_k_w_per_m_k": [0.145, 0.121, 0.129], "by_temperature_w_per_m_k": {"100 K": 0.118, "150 K": 0.125, "200 K": 0.129, "250 K": 0.131, "300 K": 0.132, "400 K": 0.133, "500 K": 0.133, "600 K": 0.134}}, "dielectric_response": {"method": "Perturbation theory in r²SCAN+rVV10 by our DFT code, on one shifted k-point, with the ions' part from the harmonic modes at Γ. One soft mode can dominate that part in a cell.", "known_error": "These weren't checked against measurements, and defect levels in a quenched cell's gap can inflate them. In 99 chalcogenide cells the electronic constant was a median 6% above that of a method in VASP, and the static one 9%. In this cell, the program warned that the k-points may be too few for this response.", "electronic_dielectric_constant": 7.65, "static_dielectric_constant": 11.0, "mean_born_charges_e": {"Ge": 2.42, "S": -1.68, "Se": -1.28, "Te": -0.25}}, "run_times": ["r²SCAN+rVV10 relaxation, perturbation theory with a field and Allen–Feldman sums in our DFT code (100 atoms): 836 s on 16 vCPUs (AMD EPYC)."]}